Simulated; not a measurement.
{"formula": "LaGeSbO6", "space_group": "P312", "property": "spin–orbit splittings at the band edges", "method": {"name": "r²SCAN with spin–orbit coupling", "program": "dft", "known_error": "In our tests on 11 semiconductors with no atom heavier than tellurium, r²SCAN's split-off energies were typically 5% under the measured ones (in Carrier and Wei, arXiv:cond-mat/0403409), while its gaps are usually too narrow, and its spin splittings have had only one test against measurement (Sakano et al., arXiv:1205.3005)."}, "notes": ["The bands, and so the gap, were made self-consistent with spin–orbit coupling, with no atom moved.", "Coordinates of k are in the reciprocal axes of the conventional cell.", "The remaining notes are on the crystal's structure and ground state.", "The gap in r²SCAN is typically 20 to 30% too narrow, by our tests."], "structure": {"cell": {"a": 5.127, "c": 5.246}, "sites": [["La", "1a", 0, 0, 0], ["Ge", "1d", "1/3", "2/3", 0.5], ["Sb", "1f", "2/3", "1/3", 0.5], ["O", "6l", 0.0116, 0.3803, 0.2933]], "relaxed_in": "r²SCAN", "starting_structure": "a calculated one, made by putting other elements into a structure from the Materials Project or the Crystallography Open Database and relaxing it with the learned potential PET-OMat"}, "values": {"r²SCAN_gap_without_the_coupling_eV": 4.45, "r²SCAN_gap_with_the_coupling_eV": 4.45, "valence_top_at": "near k = (0.25, 0, 0)", "conduction_bottom_at": "Γ", "valence_spin_splitting_meV": 1, "conduction_spin_splitting_meV": 0, "conduction_spin_splitting_coefficient_α_eV_Å": "under 0.05"}, "ground_state": {"method": "r²SCAN", "program": "dft", "energy_above_hull_meV_per_atom": 0, "magnetic_order": "none"}, "notes_on_the_results": {"notes": ["Without the coupling, neither edge is a threefold level that lies clear of the other bands, so no split-off energy is given.", "Spins at the valence edge: the band's two branches lie within 1 meV of each other. The edge is a valley away from the k-points at which time reversal makes them meet, so it has no linear coefficient.", "Spins at the conduction edge: the band's two branches lie within 1 meV of each other. Near Γ they have no splitting that is linear in k, or one with a coefficient under 0.05 eV Å. The fit gives about 0.007, which is too small to be resolved here."]}, "run_times": {"this_property": ["r²SCAN+SOC single point with band energies (9 atoms, 81 k-points, with a search for the band edges over many further k-points): 11 s on 16 vCPUs (AMD EPYC)."]}}